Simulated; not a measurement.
{"formula": "Co3Se2S2", "space_group": "C2/m", "property": "magnetic ground state among collinear orders", "method": {"name": "r²SCAN", "program": "dft", "known_error": "On metals of V to Ni other than oxides and halides in our tests, it told rightly whether a magnet has a net moment or is an antiferromagnet in 82 of 96, made strong magnets' net moments 14% too large on average, and gave moments to 13 of 22 that have no magnetic order. Its competing phases and elements may have used any of our builds. Put on one zero, their energies agreed within 0.13 meV per atom in nine of ten, but about one magnetic run in fifty ended in another state."}, "notes": ["The moments are spins alone, and a site's is that within a sphere whose radius is about 0.4 of its atom's shortest bond.", "A label such as Co1 counts that element's sites, in the structure's order.", "Plain r²SCAN's moments in the antiferromagnetic metals that we tested were about right where the measured ones are large, but 1 to 2 μB too high where those are about 2 μB or less. Plain r²SCAN also gives moments, small or large, to many metals that have no magnetic order."], "caution": "Some of these results are doubtful; see the notes after them.", "values": {"magnetic_order": "antiferromagnetic", "kind_of_order_is_decided_in_this_method": true, "net_moment_μB_per_formula_unit": 0.0, "site_moments_μB": {"Co1": [2.07, -2.07], "Co2": [0.1, -0.1]}, "list_of_orders": [{"order": "the ground state's order (spins opposed in all of the Co1–Co1 pairs at 3.48 Å, all at 5.99 Å and half at 6.18 Å)", "energy_meV_per_magnetic_atom": -85}, {"order": "spins opposed in all of the Co1–Co1 pairs at 3.48 Å, none at 5.99 Å and half at 6.18 Å", "energy_meV_per_magnetic_atom": -83}, {"order": "spins opposed in none of the Co1–Co1 pairs at 3.48 Å, all at 5.99 Å and all at 6.18 Å", "energy_meV_per_magnetic_atom": -26}, {"order": "spins opposed in none of the Co1–Co1 pairs at 3.48 Å, all at 5.99 Å and none at 6.18 Å", "energy_meV_per_magnetic_atom": -8.0}, {"order": "parallel spins", "energy_meV_per_magnetic_atom": 0}]}, "structure": {"cell": {"a": 11.864, "b": 3.479, "c": 5.986, "beta": 115.72}, "sites": [["Co", "2a", 0, 0, 0], ["Co", "4i", 0.2579, 0, 0.2373], ["Se", "4i", 0.365, 0, 0.689], ["S", "4i", 0.1409, 0, 0.8278]], "relaxed_in": "r²SCAN", "starting_structure": "a calculated one from the Alexandria database"}, "ground_state": {"method": "r²SCAN", "program": "dft", "energy_above_hull_meV_per_atom": 52}, "notes_on_the_results": {"notes": ["By their coarse meshes of k-points, the list's energies can be several meV off.", "Spins are opposed in all of the Co1–Co1 pairs at 3.48 Å. The spins form alternating (1 1 −1) layers, 3.0 Å apart.", "This is the lowest state found from 26 collinear starts. The list's distances and energies, per magnetic atom, are from rougher runs with fewer k-points, on one structure close to the final one. With the two compared states relaxed and with the full k-points, this state lies 74 meV per magnetic atom below parallel spins. The atoms that count as magnetic here are 1/3 of the Co.", "The ground state's bands, in r²SCAN, touch or overlap only slightly, and that functional can close a real gap."]}}